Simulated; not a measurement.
{"formula": "Na6PbI8", "space_group": "Fm-3m", "property": "refractive index and optical absorption", "method": {"name": "r²SCAN with spin–orbit coupling, by independent particles, with the shift that would give HSE06's gap without the coupling, and without excitons, local fields or phonons", "program": "dft", "known_error": "In our tests it missed 15 measured gaps of compounds of Tl, Pb or Bi by 0.4 eV on average, mostly too low, and eight refractive indices were 4% too high."}, "notes": ["Each transition is smeared by 0.1 eV, which limits how well an onset is placed.", "In our tests on five halides of Tl or Pb, HSE06's gap with the coupling was 0.4 to 1.0 eV narrower than the measured one.", "The remaining notes are on the crystal's structure and ground state.", "Without spin–orbit coupling, the gap in r²SCAN+rVV10 of a halide of Tl or Pb is typically about 10% too narrow.", "With spin–orbit coupling a gap in r²SCAN+rVV10 is usually too narrow, so it needn't be nearer the real one than the gap without."], "structure": {"cell": {"a": 12.799}, "sites": [["Na", "24d", 0, 0.25, 0.25], ["Pb", "4a", 0, 0, 0], ["I", "8c", 0.25, 0.25, 0.25], ["I", "24e", 0.2524, 0, 0]], "relaxed_in": "r²SCAN+rVV10", "starting_structure": "a calculated one from the Alexandria database"}, "values": {"refractive_index_at_long_wavelengths": 2.01, "electronic_permittivity": 4.03, "refractive_index_at_589_nm": 2.11, "abbe_number": 12, "onset_of_direct_absorption_at_1_per_μm_eV": 3.52, "onset_above_band_gap_eV": 0.29, "onset_of_direct_absorption_at_10_per_μm_eV": 3.52, "direct_absorption_at_589_nm_per_μm": 0, "efficiency_of_an_ideal_solar_cell_0.5_μm_thick_by_direct_absorption_percent": 1.1}, "ground_state": {"method": "r²SCAN+rVV10", "program": "dft", "energy_above_hull_meV_per_atom": 1, "magnetic_order": "none"}, "notes_on_the_results": {"notes": ["Every transition is moved up by 0.37 eV, which without the coupling would make the least direct gap 4.16 eV, as in HSE06. The coupling narrows r²SCAN's least direct gap by 0.64 eV, to 3.15 eV, which the shift makes 3.52 eV. It narrows r²SCAN's band gap by 0.70 eV, and the same change turns the 3.94 eV in HSE06 into 3.23 eV.", "Up to 11 eV, the mean ε₂, smoothed by 0.1 eV, has peaks of 2.6 at 4.1 eV, 3.1 at 5.1 eV and 6.8 at 7.2 eV.", "Without the coupling, by the same functional and shift, absorption would reach 1 per μm at 4.16 eV, which is 0.22 eV above its band gap of 3.94 eV; the index at 589 nm would be 2.06; the Abbe number would be 16.8; a film's efficiency would be 0.0%."]}, "run_times": {"this_property": ["r²SCAN single point, 2 runs (15 atoms): 7 s (16 k-points) and 21 s (4×4×4 k-mesh) on 4 vCPUs.", "r²SCAN single point with band energies, 3 runs (15 atoms, 16 k-points): from 32 s to 36 s (both of those: bands at 22 k-points) on 4 vCPUs (Intel Xeon), summing to 1.7 min.", "HSE06 single point with band energies (15 atoms, 2×2×2 k-mesh, bands at 1 k-point): 15 s on 16 vCPUs (Intel Xeon).", "r²SCAN+SOC single point with band energies (15 atoms, 16 k-points, with a search for the band edges over many further k-points): 34 s on 16 vCPUs (Intel Xeon).", "r²SCAN+SOC single point with independent-particle optics (15 atoms, 3×3×3 k-mesh, 15×15×15 k-mesh for the optics, 384 bands): 5.1 min on 16 vCPUs (AMD EPYC).", "r²SCAN single point with independent-particle optics (15 atoms, 3×3×3 k-mesh, 15×15×15 k-mesh for the optics, 192 bands): 54 s on 16 vCPUs (AMD EPYC).", "r²SCAN single point with independent-particle optics (15 atoms, 3×3×3 k-mesh, 192 bands, k·p interpolation between the k-points): 75 s on 4 vCPUs (Intel Xeon).", "Together these used 2.0 vCPU-hours."]}}